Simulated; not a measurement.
{"formula": "Fe0.5Pd1.5MnAl", "space_group": "I4/mmm", "property": "random alloy", "of": {"alloy": "(Fe1-xPdx)2MnAl", "x": 0.75}, "method": {"name": "r²SCAN on a special quasirandom cell of 64 atoms, at 0 K and without the entropy of mixing", "program": "The DFT code, and icet 4.0 for the arrangement", "known_error": "We have no test on such alloys, and in our tests on eight alloys of two metals, the mixing energy missed the measured or fitted one by 17 meV per atom on average, and by 48 in Cu–Au."}, "notes": ["In our tests on metals, r²SCAN made strong magnets' moments 14% too large on average, and gave moments to many that have no magnetic order, which can also shift a mixing energy.", "The distances are means over each shared site's 14 nearest atoms.", "r²SCAN puts the magnetic metals Cr, Fe and Co too low in energy beside many of their compounds, so one that has been made can seem unstable, most of all where that element is among its competing phases. In our tests, the formation energies of CoSb, Co₂P, Zr₂Co, HfCo₂, FeGe, FeSi and Cr₃Si lay about 0.1 to 0.2 eV per atom above measured ones, but those of Pt's alloys with Cr or Fe (CrPt₃, FePt, FePt₃ and Fe₃Pt) lay about as far below."], "structure": {"cell": {"a": 4.358, "c": 5.942}, "sites": [[{"Fe": 0.25, "Pd": 0.75}, "4d", 0, 0.5, 0.25], ["Mn", "2a", 0, 0, 0], ["Al", "2b", 0, 0, 0.5]], "relaxed_in": "r²SCAN", "starting_structure": "one between the relaxed Fe2MnAl and Pd2MnAl, both begun in the structure of Fe2MnAl, which is a calculated one from the Materials Project"}, "values": {"mixing_energy_meV_per_atom": 40.3, "interaction_parameter_eV_per_shared_site": 0.429, "formation_energy_eV_per_atom": -0.524, "net_spin_moment_μB_per_atom": null, "mean_sizes_of_spin_moments_in_atomic_spheres_μB": {"Fe": 2.34, "Mn": 3.88}, "density_g_per_cm3": 7.93, "volume_Å3_per_atom": 14.11, "volume_above_vegards_law_percent": -0.9, "mean_nearest_neighbour_distances_Å": {"Fe–Fe": 2.96, "Fe–Pd": 3.07, "Fe–Mn": 2.59, "Fe–Al": 2.61, "Pd–Pd": 3.04, "Pd–Mn": 2.66, "Pd–Al": 2.65}}, "ground_state": {"method": "r²SCAN", "program": "dft", "energy_above_hull_meV_per_atom": 77}, "notes_on_the_results": {"notes": ["Pd2MnAl keeps this space group, but differs much from Fe2MnAl in its atoms' places or its cell's shape, and the mixing energy and Vegard's law are taken from that form.", "Among measured and predicted phases the hull is of PdAl (P2_13), MnPd (P4/mmm), Fe5Al (C2/m) and Mn, and lies 37 meV per atom below those end members.", "The mixing energy takes the end members on the cell's own k-points, and would be 40.4 meV per atom with them on their usual meshes. In our tests on small cells of metals, the k-points left errors of up to 4 meV per atom in the mixing energy.", "The cell's spins were started in the antiferromagnetic order that was found for Pd2MnAl. No other start was tried, so a lower state may exist, and a real alloy's spins may be disordered. The mixing energy is taken from each end member's own lowest state, which for Fe2MnAl is antiferromagnetic.", "Pd2MnAl has no spin on some or all of the sites of Fe, whose spins were started in both directions, which needn't be their own order.", "The structure is the supercell's average, in Fe2MnAl's symmetry, and the atoms lie up to 0.14 Å from its sites. A learned potential took the relaxation's first steps, and DFT finished it.", "The formation energy is relative to fcc Pd (ferromagnetic in r²SCAN, unlike the real metal; the moments lower that metal by about 10 meV per Pd atom), ferromagnetic bcc Fe, antiferromagnetic δ-Mn (lower in r²SCAN than its usual form) and fcc Al.", "The cell's net moment of 0.07 μB per atom doesn't count as a value, since it may depend on this one arrangement, and on how its spins were started."]}, "run_times": {"this_property": ["r²SCAN single point, 24 runs: from 4 s (4 atoms, 1,024 k-points, light settings) to 20 s (8 atoms, 512 k-points, spin-polarised, light settings) on 4 vCPUs, summing to 3.2 min.", "r²SCAN relaxation, 8 runs (spin-polarised): from 9 s (4 atoms, 9×9×9 k-mesh, 6 steps) to 51 s (4 atoms, 16×16×16 k-mesh, 5 steps) on 4 vCPUs, summing to 3.7 min.", "r²SCAN single point, 3 runs (8 atoms, 512 k-points, spin-polarised, light settings): 19 to 65 s each on 4 vCPUs, summing to 1.8 min.", "r²SCAN single point with band energies (8 atoms, 968 k-points, bands at 205 k-points, spin-polarised): 50 s on 4 vCPUs (AMD EPYC).", "The learned potential PET-OMat, first guess at the structure, which DFT may not use (8 atoms): 8 s on 4 vCPUs (Intel Xeon).", "r²SCAN single point, 15 runs (spin-polarised): from 10 s (8 atoms, 72 k-points) to 33 s (8 atoms, 768 k-points) on 4 vCPUs (AMD EPYC), summing to 4.6 min.", "r²SCAN single point, 12 runs (spin-polarised): from 12 s (16 atoms, 256 k-points, light settings) to 9.1 min (64 atoms, 112 k-points) on 16 vCPUs (AMD EPYC), summing to 15 min.", "r²SCAN relaxation, 11 runs (spin-polarised): from 15 s (8 atoms, 360 k-points, 9 steps) to 8.8 min (64 atoms, 48 k-points, 7 steps) on 16 vCPUs (AMD EPYC), summing to 13 min.", "r²SCAN relaxation, 2 runs (8 atoms, 128 k-points, spin-polarised): 11 s (2 steps) and 27 s (7 steps) on 4 vCPUs (AMD EPYC).", "r²SCAN single point with band energies (16 atoms, 432 k-points, bands at 112 k-points, spin-polarised): 35 s on 16 vCPUs (AMD EPYC).", "The learned potential PET-OMat, relaxations of the shaken end members, with the choice of their supercell (64 atoms): 18 s on 4 vCPUs (Intel Xeon).", "icet and the learned potential PET-OMat, search for a special quasirandom structure, and its relaxation to start DFT from (64 atoms): 24 s on 4 vCPUs (Intel Xeon).", "Together these used 8.6 vCPU-hours.", "Its runs, timed or not, include those on its pure end members."]}}